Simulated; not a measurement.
{"formula": "Pt12AuIn3", "space_group": "P4/mmm", "property": "relaxed structure and formation energy", "method": {"name": "r²SCAN", "program": "our DFT code", "known_error": "On alloys and other crystals with few anions or none in our tests, it missed measured formation enthalpies by 0.05 eV per atom and volumes by 1.5% on average. Its competing phases and elements may have used any of our builds. Put on one zero, their energies agreed within 0.13 meV per atom in nine of ten, but about one magnetic run in fifty ended in another state."}, "notes": ["A learned potential took the relaxation's first steps, and DFT finished it. No distortion of lower symmetry was looked for, except any that an order of spins or orbitals brings, so the crystal may be unstable against one.", "The values with spin–orbit coupling rest on a further run, with no atom moved. All the others leave it out. In our tests on six compounds, our DFT code and VASP differed by 0.01 eV per atom on average in the coupling's effect on the formation energy.", "The hull is built from a list of measured and predicted phases of these elements, in the same method. Most of those were relaxed by a learned potential and then loosely by DFT, which in a few left the potential's cell as it was.", "In our tests the cohesive energies of 22 transition metals missed by 0.4 eV per atom on average, and a compound carries its elements' errors in proportion.", "The states at the Fermi level are averaged over about 0.1 eV.", "A label such as Pt1 counts that element's sites, in the structure's order.", "The formation energy is relative to fcc Pt, fcc Au and tetragonal In.", "Our list of phases has no other structure of this formula, so none was compared."], "caution": "Some of these results are doubtful; see the notes after them.", "structure": {"cell": {"a": 4.007, "c": 16.031}, "sites": [["Pt", "1a", 0, 0, 0], ["Pt", "1b", 0, 0, 0.5], ["Pt", "2g", 0, 0, 0.2498], ["Pt", "4i", 0, 0.5, 0.1249], ["Pt", "4i", 0, 0.5, 0.3745], ["Au", "1c", 0.5, 0.5, 0], ["In", "1d", 0.5, 0.5, 0.5], ["In", "2h", 0.5, 0.5, 0.2486]], "relaxed_in": "r²SCAN", "before_relaxation": {"source": "a calculated one from the Alexandria database", "space_group": "P4/mmm", "cell": {"a": 4.06, "c": 16.019}, "sites": [["Pt", "1a", 0, 0, 0], ["Pt", "1b", 0, 0, 0.5], ["Pt", "2g", 0, 0, 0.2492], ["Pt", "4i", 0, 0.5, 0.1244], ["Pt", "4i", 0, 0.5, 0.3742], ["Au", "1c", 0.5, 0.5, 0], ["In", "1d", 0.5, 0.5, 0.5], ["In", "2h", 0.5, 0.5, 0.2485]]}}, "values": {"formation_energy_eV_per_atom": -0.302, "energy_above_hull_meV_per_atom": 23, "cohesive_energy_eV_per_atom": 5.23, "band_gap_eV": 0.0, "states_at_fermi_level_per_eV_per_atom": 0.98, "unenhanced_sommerfeld_coefficient_mJ_per_K2_per_mol_of_atoms": 2.32, "density_g_per_cm3": 18.6, "volume_Å3_per_atom": 16.08, "magnetic_order": "none", "formation_energy_with_spin_orbit_eV_per_atom": -0.279, "band_gap_with_spin_orbit_eV": 0.0, "states_at_fermi_level_with_spin_orbit_per_eV_per_atom": 0.81, "dimensions_of_bonding": 3, "is_polar": false, "nearest_neighbours_Å": {"Pt–In": 2.82, "Pt–Au": 2.83, "Pt–Pt": 2.83}, "neighbours": {"Pt1": "8 Pt at 2.83 Å and 4 Au at 2.83 Å [cuboctahedron]", "Pt2, Pt3 and Pt5": "4 In at 2.83 to 2.84 Å and 8 Pt at 2.83 to 2.84 Å [cuboctahedron]", "Pt4": "2 In at 2.82 Å, 8 Pt at 2.83 Å and 2 Au at 2.83 Å [cuboctahedron]", "Au": "12 Pt at 2.83 Å [cuboctahedron]", "In1 and In2": "12 Pt at 2.82 to 2.84 Å [cuboctahedron]"}, "shortest_distances_of_other_pairs_Å": {"Au–In": 3.99}, "lowest_mixture_of_other_formulas": [{"formula": "Pt3In", "space_group": "Pm-3m", "share_of_atoms": 0.75, "formation_energy_eV_per_atom": -0.433, "structure_is_from": "the Materials Project"}, {"formula": "Pt", "share_of_atoms": 0.188}, {"formula": "Au", "share_of_atoms": 0.062}], "energy_above_that_mixture_meV_per_atom": 23}, "notes_on_the_results": {"notes": ["The relaxed crystal is itself among the listed phases, one from Alexandria.", "No lower state came from starting with parallel or opposed spins.", "Spin–orbit coupling's change in the states at the Fermi level is so large that it may come from a sharp peak in the density of states, and is then unreliable."]}, "run_times": {"relaxation_and_ground_state": ["The learned potential PET-MAD, first guess at the structure, which DFT may not use (16 atoms): 14 s on 4 vCPUs (AMD EPYC).", "Our DFT code, r²SCAN single point, 2 runs (16 atoms): 13 s (32 k-points, spin-polarised) and 19 s (243 k-points, light settings) on 4 vCPUs (AMD EPYC).", "Our DFT code, r²SCAN single point, 12 runs (16 atoms): from 10 s (243 k-points, spin-polarised, light settings) to 44 s (864 k-points) on 16 vCPUs, summing to 3.2 min.", "Our DFT code, r²SCAN relaxation (16 atoms, 243 k-points, 4 steps): 11 s on 16 vCPUs (AMD EPYC).", "Our DFT code, r²SCAN single point with band energies (16 atoms, 196 k-points, bands at 103 k-points): 15 s on 16 vCPUs (AMD EPYC).", "Our DFT code, r²SCAN single point with density of states (16 atoms, 98 k-points, 784-point k-mesh for the density of states): 17 s on 16 vCPUs (AMD EPYC).", "Our DFT code, r²SCAN+SOC single point with density of states (16 atoms, 98 k-points, 784-point k-mesh for the density of states): 47 s on 16 vCPUs (AMD EPYC).", "Together these used 78 vCPU-minutes."]}}